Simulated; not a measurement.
{"molecule": "Ru(cod)(CO)", "what": "The cross section and rate for the ionisation of carbonyl(1,5-cyclooctadiene)ruthenium by electrons, with its polarisability, in the gas", "formula": "C9H12ORu", "ligands": {"cod": "1,5-cyclooctadiene", "CO": "carbonyl"}, "about": "Each species is calculated as one molecule in vacuum, in its lowest form found. Molecules are chosen to fill series, and some have never been made.", "series": ["The ions of Ru(CO)L (L neutral), in the gas", "The ions of Ru(cod)L (L neutral), in the gas", "The ions of Ru(cod)(CO)ₙ, in the gas"], "method": {"structure": "The lowest form found of the neutral, a singlet, from starts that the learned potential OrbMol-v2 proposed. It was relaxed in ωB97X-D3(BJ), in PySCF.", "cross_section": "The binary-encounter-Bethe (BEB) model of Kim and Rudd (Phys. Rev. A 50, 3954), a formula with no fitted constant, on the binding and kinetic energies of Hartree–Fock orbitals from PySCF 2.15.1. Those are in def2-TZVP. The level with the largest share (74%) of the orbital that ωB97X-D3(BJ)'s ion lacks is moved to ωB97M-V's vertical ionisation energy, as is any that lies above that, and the others keep Hartree–Fock's energies, which are often too deep. The rates depend strongly on those levels, so they're rougher than the peak. It's the total over all the ions that a collision gives, but leaves out excitation followed by autoionisation. Orbitals of like energies are listed together. Atoms beyond Ne have that basis uncontracted, and SBKJC core potentials, after Huo and Kim (Chem. Phys. Lett. 319, 576). Ionisation from those cores is left out.", "on_G₀W₀'s_levels": "The same sum, on ωB97X-D3(BJ)'s orbitals in that basis, with their binding energies from PySCF's G₀W₀ (density-fitted, by analytic continuation), and with no level moved. Each estimates a band of the photoelectron spectrum, without spin–orbit coupling, though beyond about 20 eV a real band often breaks up into satellites. Levels that DFT puts deeper than 40 eV only keep DFT's energies, and are marked so. A level's make-up is Löwdin's, in the free atoms' orbitals.", "dipole_and_polarisability": "ωB97M-V without its VV10 term, in PySCF, with all electrons in x2c-TZVPPall and diffuse functions. The polarisability is the electronic part alone, from the dipole in small static fields."}, "checks_against_measurements": ["On 1 measured peak cross section of a transition metal's compound, BEB on Hartree–Fock's levels is off by 0.30 Å² (2.0%), but that is too few to judge. BEB on G₀W₀'s levels is off by 9.7%.", "The rates, and the cross sections away from the peak, aren't checked.", "On 23 measured first photoelectron bands of transition metals' compounds (mostly closed shells), G₀W₀ is off by a mean of 0.25 eV (2.6%) and at most 0.7 eV, which passes the limit of 5% that was set beforehand. Their deeper levels aren't checked.", "On 16 measured polarisabilities (of hydrides, halides, three metallocenes and OsO4), ωB97M-V is off by a mean of 0.31 Å³ (3.6%), which passes the limit of 6% that was set beforehand, as do its trends. It had no case like this one, so this counts as unchecked."], "vertical_ionisation_energy_eV": {"ωB97M-V": 6.68, "PBE0-D3(BJ)": 6.71, "r²SCAN-D4": 6.79, "B2GP-PLYP-D3(BJ)": 7.07}, "Hartree–Fock_orbitals_[binding_eV,kinetic_eV,electrons]": [[8.2, 56.4, 2, "moved to the ionisation energy"], [8.7, 53.9, 2], [9.0, 55.2, 2], [9.8, 61.0, 2], [9.9, 38.2, 2], [10.3, 38.8, 2], [12.1, 35.1, 2], [12.5, 34.8, 2], [13.1, 34.3, 2], [13.3, 30.5, 2], [13.8, 33.4, 4], [15.1, 36.2, 2], [15.7, 28.0, 4], [16.4, 37.5, 2], [16.7, 42.0, 2], [16.7, 51.6, 2], [17.1, 37.7, 4], [18.2, 27.8, 2], [19.0, 30.0, 2], [20.4, 35.1, 2], [21.3, 68.2, 2], [21.9, 36.4, 2], [24.5, 37.1, 2], [25.3, 38.0, 2], [28.2, 37.9, 4], [30.2, 35.4, 2], [40.2, 77.2, 2], [58.4, 59.3, 6], [85.7, 37.0, 2], [305.8, 436.0, 18], [561.3, 794.4, 2]], "BEB_cross_section_Å²": {"8 eV": 0.304, "10 eV": 1.09, "12 eV": 2.6, "15 eV": 5.44, "20 eV": 11.0, "30 eV": 19.6, "50 eV": 26.8, "70 eV": 28.5, "100 eV": 27.9, "200 eV": 22.4, "500 eV": 13.3, "1000 eV": 8.07}, "its_peak": {"eV": 76, "Å²": 28.5}, "BEB_rate_coefficient_for_Maxwellian_electrons_m³_per_s": {"kT = 2 eV": {"value": 1.5e-15, "with_the_methods'_highest_and_lowest_ionisation_energies": [1.3e-15, 1.5e-15]}, "kT = 3 eV": {"value": 8.7e-15, "with_the_methods'_highest_and_lowest_ionisation_energies": [8.1e-15, 8.7e-15]}, "kT = 5 eV": {"value": 4.5e-14, "with_the_methods'_highest_and_lowest_ionisation_energies": [4.3e-14, 4.5e-14]}, "kT = 10 eV": {"value": 2.1e-13, "with_the_methods'_highest_and_lowest_ionisation_energies": [2e-13, 2.1e-13]}}, "on_G₀W₀'s_levels": {"G₀W₀_levels_[binding_eV,kinetic_eV,electrons,make-up]": [[6.8, 59.6, 2, "80% Ru 4d"], [7.7, 54.1, 2, "60% Ru 4d, 27% C 2p"], [7.9, 60.4, 2, "79% Ru 4d"], [8.2, 56.2, 2, "70% Ru 4d, 21% C 2p"], [9.4, 37.6, 2, "75% C 2p"], [9.7, 38.9, 2, "68% C 2p"], [11.2, 36.1, 2, "69% C 2p, 28% H 1s"], [11.5, 35.7, 2, "72% C 2p, 25% H 1s"], [12.3, 33.6, 4, "62% C 2p, 30% H 1s"], [12.7, 34.1, 4, "71% C 2p, 22% H 1s"], [13.7, 38.6, 2, "77% C 2p"], [14.3, 30.5, 2, "69% C 2p, 22% H 1s"], [14.6, 29.2, 2, "65% C 2p, 27% H 1s"], [14.6, 40.6, 2, "53% C 2p, 22% O 2p"], [14.8, 51.2, 4, "54% O 2p, 32% C 2p"], [15.4, 32.1, 4, "60% C 2p, 20% H 1s"], [16.4, 30.0, 2, "51% C 2p, 29% H 1s"], [17.1, 28.6, 2, "54% C 2p, 26% H 1s"], [18.0, 37.9, 2, "43% C 2p, 28% C 2s"], [18.0, 64.3, 2, "42% O 2p, 23% C 2s"], [19.4, 37.3, 2, "41% C 2p, 31% C 2s"], [21.3, 38.0, 2, "45% C 2s, 32% C 2p"], [21.9, 38.8, 2, "45% C 2s, 34% C 2p"], [24.1, 38.8, 4, "63% C 2s"], [25.7, 35.9, 2, "67% C 2s"], [33.6, 78.2, 2, "58% O 2s"], [51.8, 59.8, 6, "98% Ru 4p", "DFT's"], [75.2, 37.3, 2, "95% Ru 4s", "DFT's"], [279.8, 435.5, 18, "99% C 1s", "DFT's"], [524.4, 793.7, 2, "100% O 1s", "DFT's"]], "BEB_cross_section_Å²": {"8 eV": 0.328, "10 eV": 1.78, "12 eV": 3.7, "15 eV": 7.46, "20 eV": 14.5, "30 eV": 24.3, "50 eV": 31.8, "70 eV": 33.3, "100 eV": 32.2, "200 eV": 25.5, "500 eV": 15.0, "1000 eV": 9.08}, "its_peak": {"eV": 72, "Å²": 33.3}, "BEB_rate_coefficient_for_Maxwellian_electrons_m³_per_s": {"kT = 2 eV": 2.2e-15, "kT = 3 eV": 1.2e-14, "kT = 5 eV": 5.9e-14, "kT = 10 eV": 2.6e-13}, "agreement": "Its first level, at 6.77 eV, is 1% above ωB97M-V's vertical ionisation energy without its spin–orbit shift. Its peak is 17% above that on Hartree–Fock's levels, and its rate at kT = 3 eV is 38% above theirs."}, "in_ωB97M-V": {"dipole_moment_D": 2.07, "mean_polarisability_Å³": 21.3}, "atoms_in_ωB97X-D3(BJ)_Å": "Ru 0.000 0.000 0.000; C 0.855 2.898 -0.111; C -0.546 2.918 -0.739; C -1.257 1.578 -0.563; C -1.234 0.532 -1.548; C -0.461 0.605 -2.855; C 0.988 1.109 -2.680; C 1.570 0.721 -1.331; C 1.478 1.519 -0.177; H 1.517 3.647 -0.587; H 0.780 3.177 0.952; H -0.495 3.176 -1.808; H -1.146 3.713 -0.269; H -2.172 1.651 0.035; H -2.129 -0.103 -1.609; H -1.003 1.226 -3.593; H -0.436 -0.414 -3.276; H 1.616 0.691 -3.482; H 1.036 2.202 -2.806; H 2.357 -0.047 -1.343; H 2.194 1.295 0.631; C -1.399 -0.439 1.203; O -2.268 -0.573 1.944", "run_times": ["ωB97X-D3(BJ) relaxations of a neutral species, with its vibrations, and its single points in four functionals and with spin–orbit coupling, and its ions at that structure, its Hartree–Fock orbitals and its dipole in small fields, in PySCF (23 atoms): 2,219 s on 16 vCPUs (AMD EPYC).", "ωB97X-D3(BJ) single points of a neutral and its cation, with the neutral's Hartree–Fock orbitals and G0W0 levels, in PySCF (23 atoms): 186 s on 16 vCPUs (Intel Xeon)."]}